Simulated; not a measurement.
{"formula": "Zr2Ga", "space_group": "I4/mcm", "property": "an error bar on a formation energy", "method": {"name": "BEEF-vdW's ensemble, starting from the crystal as relaxed in r²SCAN", "program": "VASP 6.6.1", "settings": {"compare": "elements"}, "run_in": "BEEF-vdW", "as_run": ["Energies in BEEF-vdW, by VASP. Each spread is one standard deviation over its ensemble of functionals, with the structures and densities held.", "The crystal was relaxed again in BEEF-vdW, without spin, as its ground state had no moments, and its volume grew by 1.1%."], "by_quantity": ["formation energy: BEEF-vdW, with its ensemble's spread"], "in_general": "The crystal, its elements and competing phases are relaxed in BEEF-vdW, a trained functional with an ensemble of variants (Wellendorff et al., 2012). Of our 124 nonmagnetic compounds, 65% had a measured enthalpy within one spread. BEEF-vdW's formation enthalpies were 0.18 eV per atom too shallow for insulators, 0.12 for carbides, nitrides and borides, and about right for intermetallics. The spread misses errors that all variants share, as in NiO. VASP gives the energies, their parts, forces and stresses, and ASE makes the ensemble's members from the parts. Our own scripts step the structures to their minima, take differences between phases, and work out the members' spread and shares."}, "notes": ["Energies in BEEF-vdW, by VASP. Each spread is one standard deviation over its ensemble of functionals, with the structures and densities held.", "It wasn't set against any competing phase."], "structure": {"cell": {"a": 6.7, "c": 5.441}, "sites": [["Zr", "8h", 0.154, 0.654, 0], ["Ga", "4a", 0, 0, 0.25]], "relaxed_in": "r²SCAN", "starting_structure": "a measured one from the Crystallography Open Database"}, "values": {"formation_energy_in_BEEF-vdW_in_eV_per_atom": -0.45, "spread_of_the_formation_energy_over_BEEF-vdW's_ensemble_in_eV_per_atom": 0.077}, "notes_on_the_results": {"notes": ["The crystal was relaxed again in BEEF-vdW, without spin, as its ground state had no moments, and its volume grew by 1.1%.", "Formation energy: −0.450 eV per atom, with a spread of 0.077, from hcp Zr (space group P6_3/mmc) and α-Ga (space group Cmce)."], "on_the_method": {"uncertainty_of_the_calculation": {"formation energy": "0.08 eV per atom"}}}, "run_times": {"this_calculation": ["VASP, BEEF-vdW single point, 2 runs (6 atoms): 36 s (360 k-points) and 66 s (45 k-points, light settings) on 16 vCPUs.", "The learned potential PET-OMat, finite-difference Hessian to precondition DFT's relaxation (6 atoms): 9 s on 4 vCPUs (AMD EPYC).", "VASP, BEEF-vdW relaxation (6 atoms, 192 k-points, 3 steps): 2.7 min on 16 vCPUs (AMD EPYC).", "VASP, BEEF-vdW single point with its error ensemble, 3 runs: from 27 s (2 atoms, 3,179 k-points) to 2.6 min (4 atoms, 1,440 k-points) on 16 vCPUs, summing to 4.1 min.", "Together these used 2.3 vCPU-hours."]}}